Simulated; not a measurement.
{"formula": "BaSrAs6", "space_group": "Cm", "property": "orbital make-up of the electronic states", "method": {"name": "r²SCAN+rVV10, with Löwdin's projections of the states", "program": "our DFT code", "known_error": "In our tests on 61 crystals, our DFT code and VASP agreed within 0.05 eV on a centre and 1 point on a share nine times in ten, but another choice of orbitals often changes a share by 10 to 60% of itself, and typically moves a centre by 0.1 eV, or by 0.3 for an early metal's d and 0.7 for a metal's p."}, "notes": ["Our DFT code projects the states on free atoms' orbitals, made orthogonal by Löwdin's method, and our own script averages over energy, so counts and shares are approximate.", "A shell's centre is the mean energy of the middle 80% of its filled states, over all its element's atoms, and its marks are the means around their 10% and 90% points. Its count includes its share of the bonds, so a formally empty shell has one too.", "Energies are from the Fermi level, and states are counted down to −17 eV. A shell may have gaps between its marks, so its centre is a mean and needn't be a level. Weight in a distant band can pull a mark far out, and the centre too.", "Densities of states are of both spins, and are converged to about 5%, except beside narrow peaks and in dips. Those at the Fermi level are averaged over about 0.1 eV, so beside a steep edge they take in its tail.", "The rest of the states lies in shells that aren't named, such as most elements' outer s, or in no orbital, as between the atoms. Most metals' empty p shells aren't projected on, so their neighbours' counts and shares take in part of that weight.", "The empty d shells of Ba and Sr are projected on for the shares, and not for the counts.", "The d shells of Ba and Sr are wide enough to take in part of the neighbours' states, so their weight at the Fermi level can be too high.", "These states are calculated without spin–orbit coupling, which would split Ba 5p."], "values": {"filled_shells": {"Ba 5p": {"electrons_per_atom": 6.0, "centre_eV": -13.74, "lower_mark_eV": -14.3, "upper_mark_eV": -12.5}, "As 4s": {"electrons_per_atom": 1.7, "centre_eV": -11.27, "lower_mark_eV": -14.3, "upper_mark_eV": -6.3}, "As 4p": {"electrons_per_atom": 3.7, "centre_eV": -3.51, "lower_mark_eV": -8.4, "upper_mark_eV": -1.3}}, "states_at_the_fermi_level_per_eV_per_atom": 0.061, "mean_states_per_eV_per_atom_in_ranges_from_the_fermi_level": {"−1.5 to 0 eV": 0.3, "−0.3 to 0 eV": 0.06, "0 to 0.3 eV": 0.067, "0 to 1.5 eV": 0.42}, "shares_at_the_fermi_level_percent": {"As 4p": 75, "As 4s": 8, "Ba 5d": 7, "Sr 4d": 6, "the rest": 4}, "states_at_the_fermi_level_per_eV_per_atom_of_its_element": {"Ba 5d": 0.033, "Sr 4d": 0.031, "As 4s": 0.006, "As 4p": 0.061}}, "structure": {"cell": {"a": 9.909, "b": 7.727, "c": 5.959, "beta": 112.95}, "sites": [["Ba", "2a", 0, 0, 0], ["Sr", "2a", 0.3268, 0, 0.6703], ["As", "2a", 0.664, 0, 0.1252], ["As", "2a", 0.6623, 0, 0.5406], ["As", "4b", 0.0244, 0.2366, 0.5279], ["As", "4b", 0.3027, 0.2302, 0.152]], "relaxed_in": "r²SCAN+rVV10", "starting_structure": "a calculated one from the Open Quantum Materials Database"}, "ground_state": {"method": "r²SCAN+rVV10", "program": "our DFT code", "energy_above_hull_meV_per_atom": 8, "magnetic_order": "none"}, "notes_on_the_results": {"notes": ["Within 1.5 eV of the Fermi level the density of states, per eV and atom and averaged over about 0.1 eV, is highest (0.91) at −1.40 eV. It stays above half of that from −1.53 to −1.07 eV, which reaches beyond those 1.5 eV. Within 1.5 eV of the Fermi level it is lowest (0.049) at +0.05 eV."]}, "run_times": {"this_property": ["Our DFT code, r²SCAN+rVV10 single point with density of states, 2 runs (8 atoms, 252 k-points, 1,452-point k-mesh for the density of states): 60 to 69 s each on 16 vCPUs (AMD EPYC).", "Of these, the runs added for the analysis of the shells (methods run: r²SCAN+rVV10) used 18 vCPU-minutes.", "Of these, the runs added for the analysis of the Fermi level (methods run: r²SCAN+rVV10) used 16 vCPU-minutes.", "A calculation may also rest on runs that weren't added for it."]}}